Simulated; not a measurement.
{"formula": "BaAl4O7", "space_group": "Pnma", "property": "spin–orbit splittings at the band edges", "method": {"name": "r²SCAN with spin–orbit coupling", "program": "dft", "known_error": "In our tests on 11 semiconductors with no atom heavier than tellurium, r²SCAN's split-off energies were typically 5% under the measured ones (in Carrier and Wei, arXiv:cond-mat/0403409), while its gaps are usually too narrow, and its spin splittings have had only one test against measurement (Sakano et al., arXiv:1205.3005)."}, "notes": ["The bands, and so the gap, were made self-consistent with spin–orbit coupling, with no atom moved.", "The crystal has an inversion, which with time reversal keeps every level twofold, so no band's spins are split.", "The remaining notes are on the crystal's structure and ground state.", "The gap in r²SCAN is typically 20 to 30% too narrow, by our tests."], "structure": {"cell": {"a": 5.564, "b": 12.787, "c": 9.199}, "sites": [["Ba", "4c", 0.1293, 0.25, 0.0478], ["Al", "8d", 0.1293, 0.127, 0.6856], ["Al", "8d", 0.1785, 0.0752, 0.3377], ["O", "4c", 0.0564, 0.25, 0.7511], ["O", "8d", 0.0941, 0.6241, 0.726], ["O", "8d", 0.1641, 0.5642, 0.3092], ["O", "8d", 0.2417, 0.117, 0.5122]], "relaxed_in": "r²SCAN", "starting_structure": "a calculated one from the Materials Project"}, "values": {"r²SCAN_gap_without_the_coupling_eV": 4.48, "r²SCAN_gap_with_the_coupling_eV": 4.49, "valence_top_at": "Γ", "conduction_bottom_at": "Γ", "valence_spin_splitting_meV": 0, "valence_spin_splitting_coefficient_α_eV_Å": 0, "conduction_spin_splitting_meV": 0, "conduction_spin_splitting_coefficient_α_eV_Å": 0}, "ground_state": {"method": "r²SCAN", "program": "dft", "energy_above_hull_meV_per_atom": 17, "magnetic_order": "none"}, "notes_on_the_results": {"notes": ["Without the coupling, neither edge is a threefold level that lies clear of the other bands, so no split-off energy is given."]}, "run_times": {"this_property": ["r²SCAN+SOC single point with band energies (48 atoms, 16 k-points, with a search for the band edges over many further k-points): 33 s on 16 vCPUs (AMD EPYC)."]}}